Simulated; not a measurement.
{"formula": "Li3NdHo2Te6", "space_group": "C2/m", "property": "relaxed structure and formation energy", "method": {"name": "r²SCAN+rVV10", "program": "our DFT code"}, "notes": ["A learned potential took the relaxation's first steps, and DFT finished it. No distortion of lower symmetry was looked for, except any that an order of spins or orbitals brings, so the crystal may be unstable against one.", "The values with spin–orbit coupling rest on a further run, with no atom moved. All the others leave it out. In our tests on six compounds, our DFT code and VASP differed by 0.01 eV per atom on average in the coupling's effect on the formation energy.", "The hull is built from a list of measured and predicted phases of these elements, in the same method. Most of those were relaxed by a learned potential and then loosely by DFT, which in a few left the potential's cell as it was.", "A label such as Li1 counts that element's sites, in the structure's order.", "The formation energy is relative to bcc Li, double hcp Nd, hcp Ho (taken without spin, though weak 5d moments would lower that metal by about 20 meV per atom in r²SCAN with 4f frozen) and trigonal Te.", "Our list of phases has no other structure of this formula, so none was compared.", "Nd and Ho are calculated as trivalent, with their 4f electrons held in the core, so those moments and levels are left out. Their PAW files are pslibrary's, regenerated with an added f projector that was set by agreement with VASP.", "Holding 4f in the core leaves false steps in formation energy from one lanthanide to the next. The energy above the hull mostly cancels these steps. A frozen 4f shell overstates the lanthanides' contraction. In our r²SCAN tests against measured cells, insulators' volumes were typically 2% too large with Pr or Nd and 1 to 2% too small with Dy to Tm, against 0.5% too large with Y, La or Lu.", "Without spin–orbit coupling, a narrow gap in r²SCAN+rVV10 of a compound of Sb, Te, Hg or Tl can be too wide as well as too narrow.", "With spin–orbit coupling a gap in r²SCAN+rVV10 is usually too narrow, so it needn't be nearer the real one than the gap without.", "Its values with spin–orbit coupling are our DFT code's without it, plus the changes that VASP finds in r²SCAN, since our DFT code can't add it with our PAW files that hold 4f electrons in the core."], "structure": {"cell": {"a": 7.527, "b": 13.04, "c": 7.457, "beta": 109.63}, "sites": [["Li", "2a", 0, 0, 0], ["Li", "4g", 0, 0.3348, 0], ["Nd", "2d", 0, 0.5, 0.5], ["Ho", "4h", 0, 0.1668, 0.5], ["Te", "4i", 0.2431, 0, 0.7571], ["Te", "8j", 0.2436, 0.1712, 0.244]], "relaxed_in": "r²SCAN+rVV10", "before_relaxation": {"source": "a calculated one from the Alexandria database", "space_group": "C2/m", "cell": {"a": 7.576, "b": 13.124, "c": 7.506, "beta": 109.69}, "sites": [["Li", "2a", 0, 0, 0], ["Li", "4g", 0, 0.3349, 0], ["Nd", "2d", 0, 0.5, 0.5], ["Ho", "4h", 0, 0.1669, 0.5], ["Te", "4i", 0.2439, 0, 0.7575], ["Te", "8j", 0.2433, 0.171, 0.2434]]}}, "values": {"formation_energy_eV_per_atom": -1.519, "energy_above_hull_meV_per_atom": 3, "band_gap_eV": 1.16, "gap_is_direct": false, "least_direct_gap_eV": 1.81, "density_g_per_cm3": 6.07, "volume_Å3_per_atom": 28.72, "magnetic_order_without_4f_moments": "none", "formation_energy_with_spin_orbit_eV_per_atom": -1.505, "band_gap_with_spin_orbit_eV": 0.88, "least_direct_gap_with_spin_orbit_eV": 1.7, "dimensions_of_bonding": 3, "is_polar": false, "nearest_neighbours_Å": {"Li–Te": 2.98, "Ho–Te": 3.06, "Nd–Te": 3.14}, "neighbours": {"Li1": "6 Te (2 at 2.98 and 4 at 3.07 Å) [LiTe₆ octahedron, angles 87 to 93°]", "Li2": "6 Te (2 at 3.00, 2 at 3.05 and 2 at 3.07 Å) [LiTe₆ octahedron]", "Nd": "6 Te (4 at 3.14 and 2 at 3.15 Å) [NdTe₆ octahedron]", "Ho": "6 Te (4 at 3.06 and 2 at 3.07 Å) [HoTe₆ octahedron]", "Te1": "3 Li (1 at 2.98 and 2 at 3.05 Å), 2 Ho at 3.07 Å and 1 Nd at 3.15 Å", "Te2": "3 Li (1 at 3.00 and 2 at 3.07 Å), 2 Ho at 3.06 Å and 1 Nd at 3.14 Å"}, "lowest_mixture_of_other_formulas": [{"formula": "LiHoTe2", "space_group": "R-3m", "share_of_atoms": 0.667, "formation_energy_eV_per_atom": -1.518, "structure_is_by_analogy": true}, {"formula": "Nd2Te3", "space_group": "Pnma", "share_of_atoms": 0.208, "formation_energy_eV_per_atom": -1.743, "structure_is_from": "the Materials Project"}, {"formula": "Li2Te", "space_group": "Fm-3m", "share_of_atoms": 0.125, "formation_energy_eV_per_atom": -1.178, "structure_is_from": "the Materials Project"}], "energy_above_that_mixture_meV_per_atom": 3}, "notes_on_the_results": {"notes": ["Through its 6 Te, each Li shares edges with 6 Li, 2 Nd and 4 Ho, and corners with 2 Nd and 4 Ho. Through its 6 Te, Nd shares edges with 6 Li and 6 Ho, and corners with 6 Li. Through its 6 Te, Ho shares edges with 6 Li, 3 Nd and 3 Ho, and corners with 6 Li.", "No moments survive from a start with parallel spins.", "The band gap is indirect, from Γ to the zone-boundary point k = (0.5, 0.5, −0.5). The least direct gap lies at the zone-boundary point k = (0.5, 0.5, −0.5). Here k is in the reciprocal axes of the conventional cell.", "In VASP's r²SCAN, the gap with spin–orbit coupling is 0.92 eV, against 1.19 eV without it. Its band edges weren't searched for again with spin–orbit coupling, so its gap with that may be too wide."], "on_the_method": {"known_error": "On compounds with a large volume per atom in our tests, it missed measured formation enthalpies by 0.06 eV per atom and volumes by 1.7% on average. Its competing phases and elements may have used any of our builds. Put on one zero, their energies agreed within 0.13 meV per atom in nine of ten, but about one magnetic run in fifty ended in another state."}}, "run_times": {"relaxation_and_ground_state": ["The learned potential PET-OMat, first guess at the structure, which DFT may not use (12 atoms): 7 s on 4 vCPUs (Intel Xeon).", "Our DFT code, r²SCAN+rVV10 single point (12 atoms, 3×3×3 k-mesh, spin-polarised): 26 s on 4 vCPUs (Intel Xeon).", "Our DFT code, r²SCAN+rVV10 single point (12 atoms, 5×5×5 k-mesh): 6 s on 16 vCPUs (AMD EPYC).", "Our DFT code, r²SCAN+rVV10 relaxation (12 atoms, 3×3×3 k-mesh, 5 steps): 6 s on 16 vCPUs (AMD EPYC).", "Our DFT code, r²SCAN+rVV10 single point with band energies, 2 runs (12 atoms, 3×3×3 k-mesh): 11 s (bands at 77 k-points) and 14 s (bands at 28 k-points) on 16 vCPUs (Intel Xeon).", "Our DFT code, r²SCAN+rVV10 single point with band energies (12 atoms, 3×3×3 k-mesh, bands at 10 k-points): 18 s on 4 vCPUs (Intel Xeon)."]}}